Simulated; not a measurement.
{"formula": "TbO(OH)", "space_group": "P2_1/m", "property": "orbital make-up of the electronic states", "method": {"name": "r²SCAN, with Löwdin's projections of the states", "program": "our DFT code", "known_error": "In our tests on 61 crystals, our DFT code and VASP agreed within 0.05 eV on a centre and 1 point on a share nine times in ten, but another choice of orbitals often changes a share by 10 to 60% of itself, and typically moves a centre by 0.1 eV, or by 0.3 for an early metal's d and 0.7 for a metal's p."}, "notes": ["Our DFT code projects the states on free atoms' orbitals, made orthogonal by Löwdin's method, and our own script averages over energy, so counts and shares are approximate.", "A shell's centre is the mean energy of the middle 80% of its filled states, over all its element's atoms, and its marks are the means around their 10% and 90% points. Its count includes its share of the bonds, so a formally empty shell has one too.", "What a shell has below the lowest energy that is counted, as in the 2s bands of N, O and F, is left out, so its count can be short.", "Energies are from the valence-band top, and states are counted down to −12 eV. A shell may have gaps between its marks, so its centre is a mean and needn't be a level. Weight in a distant band can pull a mark far out, and the centre too.", "The shares of the highest filled and the lowest empty state are means over any states that are degenerate with them. Those within 0.3 eV can differ, since a flatter band nearby can outweigh that state.", "The d shell of Tb is wide enough to take in part of the neighbours' states, so its weight in the filled states can be too high.", "The remaining notes are on the crystal's structure and ground state.", "Tb is calculated as trivalent, with its 4f electrons held in the core, so their moment and levels are left out. Its PAW file is pslibrary's, regenerated with an added f projector that was set by agreement with VASP.", "The gap in r²SCAN is usually too narrow, but the 4f levels that are left out, above all Pr's and Tb's, can really lie inside a wide gap, and make the real one narrower still."], "caution": "Some of these results are doubtful; see the notes after them.", "structure": {"cell": {"a": 4.314, "b": 3.661, "c": 6.001, "beta": 108.97}, "sites": [["Tb", "2e", 0.1668, 0.25, 0.3104], ["O", "2e", 0.7345, 0.25, 0.4508], ["O", "2e", 0.7489, 0.25, 0.9382], ["H", "2e", 0.5196, 0.25, 0.9221]], "relaxed_in": "r²SCAN", "starting_structure": "a calculated one from the Materials Project"}, "values": {"filled_shells": {"Tb 5d": {"electrons_per_atom": 1.2, "centre_eV": -2.28, "lower_mark_eV": -4.5, "upper_mark_eV": -1.1}, "O 2p": {"electrons_per_atom": 4.9, "centre_eV": -2.08, "lower_mark_eV": -5.2, "upper_mark_eV": -0.6}, "H 1s": {"electrons_per_atom": 0.3, "centre_eV": -5.83, "lower_mark_eV": -6.3, "upper_mark_eV": -4.5}}, "shares_within_0.3_eV_of_the_valence_band_top_percent": {"O 2p": 93, "Tb 5d": 4, "the rest": 3}, "shares_within_0.3_eV_of_the_conduction_band_bottom_percent": {"H 1s": 19, "O 2p": 6, "Tb 5d": 5, "the rest": 71}, "shares_of_the_highest_filled_state_percent": {"O 2p": 94, "Tb 5d": 3, "the rest": 2}, "shares_of_the_lowest_empty_state_percent": {"H 1s": 19, "O 2p": 3, "Tb 5d": 1, "the rest": 77}}, "ground_state": {"method": "r²SCAN", "program": "our DFT code", "energy_above_hull_meV_per_atom": 0, "magnetic_order_without_4f_moments": "none"}, "notes_on_the_results": {"notes": ["The rest of the states lies in shells that aren't named, such as most elements' outer s, or in no orbital, as between the atoms. At the conduction-band bottom it is so large that the named shells are a poor description. Most metals' empty p shells aren't projected on, so their neighbours' counts and shares take in part of that weight."]}, "run_times": {"this_property": ["Our DFT code, r²SCAN single point with density of states (8 atoms, 210 k-points, 2,100-point k-mesh for the density of states): 11 s on 16 vCPUs (AMD EPYC)."]}}